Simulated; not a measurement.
{"formula": "Ta3Sb(PO4)6", "space_group": "R3", "property": "Seebeck coefficient against doping and temperature", "of": {"carriers": "electrons"}, "method": {"name": "Boltzmann equation at a constant relaxation time, on HSE06's bands with spin–orbit coupling, as our own script fitted them to its levels and r²SCAN's", "program": "The DFT code and BoltzTraP2 26.3.1", "known_error": "In our only tests with gaps over 1 eV in r²SCAN, on three oxides and TiCoSb, whose gaps reach 2.2 eV, it fell short of all 14 measured coefficients, typically by a third."}, "notes": ["BoltzTraP2 interpolated the bands from 24 k-points that symmetry leaves distinct, and misses further points near the edges by about 3 meV.", "Each mass is that of one parabolic band with as many electrons and the same conductivity or Seebeck coefficient.", "The values without an axis are for grains of all orientations side by side.", "While one sign of carrier conducts, the coefficient depends on how the relaxation time changes with energy, and not on its length. The second set of values has scattering in proportion to the density of states, which in doped crystals missed measurements by more, nearly always falling short, and sometimes had the wrong sign.", "The highest power factor is sought among the dopings of 10¹⁷ to 10²¹ per cm³ that give the coefficient the carriers' own sign, and leave the Fermi level within 0.5 eV of the gap.", "Doping only moves the Fermi level in the static crystal's bands, which is crude at 10²¹ per cm³. Phonon drag and polarons are left out, and whether the crystal can be so doped or so heated isn't calculated.", "The remaining notes are on the crystal's structure and ground state.", "The gap in r²SCAN is typically 20 to 30% too narrow, by our tests."], "caution": "Some of these results are doubtful; see the notes after them.", "values": {"net_doping_per_cm3": [1e+18, 1e+19, 1e+20, 1e+21], "seebeck_coefficient_microvolt_per_K": {"300 K": [-710, -512, -314, -119], "600 K": [-753, -555, -356, -153], "900 K": [-774, -575, -376, -173]}, "seebeck_coefficient_with_scattering_by_density_of_states_microvolt_per_K": {"300 K": [-666, -468, -272, -93], "600 K": [-736, -537, -339, -142], "900 K": [-765, -567, -368, -167]}, "seebeck_coefficient_by_axis_microvolt_per_K": {"a": {"300 K": [-704, -505, -307, -110], "600 K": [-746, -548, -349, -145], "900 K": [-767, -568, -369, -166]}, "c": {"300 K": [-768, -570, -372, -174], "600 K": [-796, -597, -398, -193], "900 K": [-806, -607, -408, -204]}}, "conductivity_over_relaxation_time_1e18_per_ohm_m_s": {"300 K": [0.0038, 0.037, 0.37, 3.0], "600 K": [0.0022, 0.022, 0.22, 1.9], "900 K": [0.0015, 0.015, 0.15, 1.3]}, "conductivity_over_relaxation_time_by_axis_1e18_per_ohm_m_s": {"a": {"300 K": [0.0051, 0.051, 0.5, 3.9], "600 K": [0.0029, 0.029, 0.28, 2.4], "900 K": [0.0019, 0.019, 0.18, 1.6]}, "c": {"300 K": [0.0011, 0.011, 0.11, 1.2], "600 K": [0.00099, 0.0099, 0.099, 0.96], "900 K": [0.0008, 0.008, 0.079, 0.75]}}, "fermi_level_above_the_conduction_band_bottom_eV": {"300 K": [-0.16, -0.1, -0.04, 0.03], "600 K": [-0.38, -0.26, -0.13, 0.0], "900 K": [-0.6, -0.42, -0.25, -0.06]}, "conductivity_mass_in_electron_masses": {"300 K": [7.5, 7.5, 7.7, 9.4], "600 K": [13, 13, 13, 15], "900 K": [19, 19, 19, 22]}, "seebeck_mass_in_electron_masses": {"300 K": [5.4, 5.3, 5.3, 4.4], "600 K": [3.7, 3.7, 3.7, 3.1], "900 K": [2.9, 2.9, 2.9, 2.5]}, "highest_power_factor_over_relaxation_time_1e10_W_per_m_K2_s": {"300 K": 5.3, "600 K": 4.8, "900 K": 4.0}, "doping_at_that_power_factor_per_cm3": {"300 K": 4e+20, "600 K": 6e+20, "900 K": 7e+20}, "seebeck_coefficient_at_that_power_factor_microvolt_per_K": {"300 K": -186, "600 K": -198, "900 K": -201}, "gap_of_these_bands_eV": 3.51}, "structure": {"cell": {"a": 8.726, "c": 22.379}, "sites": [["Ta", "3a", 0, 0, 0], ["Ta", "3a", 0, 0, 0.2175], ["Ta", "3a", 0, 0, 0.4986], ["Sb", "3a", 0, 0, 0.7191], ["P", "9b", 0.0006, 0.7153, 0.6074], ["P", "9b", 0.0235, 0.2802, 0.1077], ["O", "9b", 0.0204, 0.8249, 0.5507], ["O", "9b", 0.0458, 0.1951, 0.1646], ["O", "9b", 0.0753, 0.2074, 0.0529], ["O", "9b", 0.075, 0.494, 0.4365], ["O", "9b", 0.1501, 0.6848, 0.9294], ["O", "9b", 0.164, 0.4785, 0.1138], ["O", "9b", 0.1738, 0.7316, 0.3259], ["O", "9b", 0.1825, 0.729, 0.619]], "relaxed_in": "r²SCAN", "starting_structure": "a calculated one from the Materials Project"}, "ground_state": {"method": "r²SCAN", "program": "dft", "energy_above_hull_meV_per_atom": 0, "magnetic_order": "none"}, "notes_on_the_results": {"notes": ["The electrons are so heavy that they may hop rather than move in bands, which the calculation assumes.", "The bands are r²SCAN's, corrected by a fit to HSE06's own levels at 23 k-points. Near the edges the fit misses a point that is left out of it by about 1 meV, on average.", "The bands have a gap of 3.51 eV, against a gap of 2.63 eV in r²SCAN with spin–orbit coupling.", "Within 0.3 eV of their bottom, the conduction bands have minima at the zone-boundary point k = (0, 0, 1.5) (one valley), at Γ (one valley, 0.03 eV higher), at the zone-boundary point k = (0.5, 0, 0.5) (one valley, in one spin–orbit branch, 0.23 eV higher) and at the zone-boundary point k = (0, 0.5, 1) (one valley, in one spin–orbit branch, 0.29 eV higher). Here k is in the reciprocal axes of the conventional cell. Valleys with a barrier of under 15 meV between them count as one. Where the coupling parts the spins, a valley that is named for a point may lie beside it."]}, "run_times": {"this_property": ["r²SCAN+SOC single point with band energies, 4 runs (34 atoms, 25 k-points): from 22 s (bands at 3 k-points) to 93 s (bands at 31 k-points) on 16 vCPUs (Intel Xeon), summing to 3.2 min.", "Gaussian-process model of a hybrid's correction to the bands, 3 runs: 1 to 2 s each on 4 vCPUs (AMD EPYC), summing to 5 s.", "HSE06+SOC single point with band energies, 3 runs (34 atoms, 2×2×2 k-mesh, light settings): from 2.7 min (bands at 1 k-point) to 13 min (bands at 9 k-points) on 32 vCPUs (Intel Xeon), summing to 23 min.", "BoltzTraP2, band interpolation and Boltzmann transport (34 atoms, 20 bands, 24 irreducible k-points): 5 s on 4 vCPUs (AMD EPYC).", "BoltzTraP2, band interpolation and search for valleys (34 atoms, 20 bands, 24 irreducible k-points): 3 s on 4 vCPUs (AMD EPYC).", "Together these used 13 vCPU-hours."]}}